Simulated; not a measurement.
{"material": "amorphous Ca₀.₈Nb₀.₂O₁.₁₁N₀.₁₂ on 4H-SiC", "family": "amorphous insulators on GaN and silicon carbide", "design": {"channel": "4H-SiC", "host": "Ca", "guest": "Nb", "share": 0.2, "nitrogen": 0.1}, "what": "one cell of amorphous Ca₀.₈Nb₀.₂O₁.₁₁N₀.₁₂", "formula": "Ca40Nb10N6O56", "method": "Quenched from the melt with the learned potential PET-MAD, which also gave the vibrations, and relaxed with its cell in r²SCAN (our DFT code). The gap with vibrations is from one snapshot, so its difference from the gap at rest is noisy. A gap is at Γ. It passes over one filled level for every 20 anions, and up to as many empty ones that are spread over fewer than ten atoms. The optical permittivity is from r²SCAN in VASP.", "check_against_measurements": {"summary": "Barriers for holes were compared with 18 photoemission values from three groups, mostly of simple oxides on GaN. A change of insulator within one group's values was 0.63 eV off, against 1.03 eV for predicting no change, but among the metal oxides alone it was hardly better than predicting no change. Barriers for electrons failed the same check (1.6 eV off, no better than no change), and oxynitrides, the interface's own dipole and the other properties are unchecked.", "properties": {"barrier for holes": {"bar": "missed, with an error in a change of 0.63 eV, where 0.5 was allowed and predicting no change gives 1.03", "least_change_taken_as_resolved": "0.65 eV"}}, "failed": {"barrier for electrons": "an error in a change of 1.63 eV, against a bar of 0.50 and 1.60 for predicting no change"}}, "known_limit": "Against 12 measured cases on GaN and SiC, ten of this method's conduction edges were within about 0.8 eV, as often high as low. MgO's was about 3 eV too low, and that of an oxide of Al and Ti 1.5 eV too high. So a change in the barrier for electrons between insulators was no better than predicting none.", "caveats": ["By our own rule, a cell is partly crystallised if its cations' strongest Bragg peak is over half a perfect crystal's. Glassy ones have 0.15 to 0.4 of it, and some lie between.", "The hybrid's gaps of these glasses can miss those of real films by about 2 eV either way. Silica's is 9.9 eV against a measured 8.9 (Afanas'ev and Stesmans, 2000), and MgO's barriers on GaN are 2.3 eV for holes and 0.1 for electrons, against a measured 1.2 and 2.8 (Supardan and colleagues, 2019)."], "quench_ps": 13.8, "partly_crystallised": false, "gap_ev": {"r2scan": 3.244, "hse06": 4.13, "dielectric_dependent_pbe0": 5.134, "dielectric_dependent_pbe0_with_vibrations": 5.067}, "cations": {"Ca": {"anions_around": 5.375, "median_bond_angstrom": 2.352}, "Nb": {"anions_around": 4.9, "median_bond_angstrom": 1.917}}, "largest_force_left_ev_angstrom": 0.044, "structure_from_learned_potential": {"lattice_angstrom": [[12.105, 0.0, 0.0], [0.0, 12.105, 0.0], [0.0, 0.0, 12.105]], "sites_fractional": [["Ca", 0.1591, 0.0731, 0.3099], ["O", 0.8448, 0.5001, 0.643], ["Ca", 0.3529, 0.0011, 0.1164], ["Nb", 0.6171, 0.1911, 0.4606], ["Ca", 0.7649, 0.3693, 0.2913], ["Ca", 0.184, 0.5392, 0.8715], ["Ca", 0.9403, 0.5733, 0.405], ["O", 0.6413, 0.8822, 0.4317], ["O", 0.2126, 0.1657, 0.0525], ["N", 0.3698, 0.3538, 0.0954], ["O", 0.2237, 0.3407, 0.8468], ["Ca", 0.2228, 0.5278, 0.3402], ["Ca", 0.7628, 0.9901, 0.5353], ["O", 0.4144, 0.8991, 0.5585], ["O", 0.1509, 0.7183, 0.8284], ["O", 0.8429, 0.1202, 0.9955], ["O", 0.3978, 0.1752, 0.7654], ["Ca", 0.8969, 0.9512, 0.0469], ["O", 0.2984, 0.6713, 0.4257], ["Ca", 0.2668, 0.1098, 0.8797], ["O", 0.5041, 0.1272, 0.3693], ["O", 0.467, 0.5746, 0.1824], ["Ca", 0.6608, 0.4165, 0.8908], ["Ca", 0.9935, 0.7253, 0.9324], ["O", 0.8842, 0.3833, 0.4303], ["O", 0.7253, 0.8428, 0.6574], ["O", 0.5826, 0.6791, 0.0044], ["O", 0.8224, 0.9158, 0.2266], ["O", 0.2372, 0.9634, 0.7757], ["O", 0.4844, 0.9237, 0.2229], ["Ca", 0.3145, 0.8098, 0.8686], ["Ca", 0.4689, 0.5834, 0.8037], ["Nb", 0.8299, 0.9031, 0.7688], ["O", 0.4443, 0.0773, 0.9788], ["O", 0.6699, 0.5916, 0.812], ["Ca", 0.1767, 0.7486, 0.1458], ["Ca", 0.3924, 0.7166, 0.5874], ["Nb", 0.3606, 0.5142, 0.0929], ["Ca", 0.1504, 0.5798, 0.6134], ["O", 0.7398, 0.0282, 0.7857], ["N", 0.6499, 0.3706, 0.0927], ["O", 0.8397, 0.5329, 0.2353], ["Ca", 0.5212, 0.2497, 0.209], ["Ca", 0.9046, 0.5058, 0.8294], ["O", 0.2299, 0.5629, 0.1539], ["O", 0.0228, 0.544, 0.9604], ["Ca", 0.6479, 0.9917, 0.2678], ["Ca", 0.3956, 0.9594, 0.3869], ["Ca", 0.8483, 0.1839, 0.824], ["Ca", 0.0594, 0.3281, 0.3693], ["O", 0.9373, 0.2599, 0.661], ["Ca", 0.9464, 0.4489, 0.0948], ["N", 0.2061, 0.8898, 0.3142], ["O", 0.5968, 0.3363, 0.362], ["Ca", 0.0638, 0.1129, 0.5644], ["Ca", 0.654, 0.5567, 0.143], ["Ca", 0.4555, 0.2583, 0.9325], ["O", 0.094, 0.3264, 0.1599], ["Ca", 0.6283, 0.0419, 0.9562], ["O", 0.0951, 0.4877, 0.4617], ["O", 0.177, 0.2454, 0.6442], ["O", 0.658, 0.138, 0.1308], ["O", 0.3208, 0.1555, 0.2399], ["O", 0.0138, 0.15, 0.3976], ["O", 0.8444, 0.725, 0.8023], ["O", 0.062, 0.4565, 0.7394], ["O", 0.9221, 0.9633, 0.6531], ["O", 0.7221, 0.8627, 0.9266], ["N", 0.739, 0.1276, 0.3973], ["O", 0.6535, 0.2245, 0.9007], ["O", 0.504, 0.3936, 0.8025], ["O", 0.8008, 0.6963, 0.4553], ["O", 0.8383, 0.3576, 0.9337], ["Nb", 0.175, 0.7705, 0.4142], ["Ca", 0.8483, 0.7182, 0.1921], ["O", 0.5767, 0.6428, 0.5104], ["Nb", 0.66, 0.7333, 0.4111], ["Ca", 0.3454, 0.2288, 0.4256], ["Ca", 0.4767, 0.7651, 0.1403], ["O", 0.3196, 0.8233, 0.0556], ["O", 0.8019, 0.6394, 0.0201], ["Nb", 0.7441, 0.2509, 0.0539], ["Nb", 0.2469, 0.2748, 0.1616], ["O", 0.6055, 0.0882, 0.586], ["O", 0.4583, 0.2984, 0.5546], ["O", 0.8631, 0.2758, 0.1629], ["O", 0.9978, 0.7937, 0.1023], ["O", 0.1289, 0.773, 0.5674], ["O", 0.2416, 0.0865, 0.4802], ["O", 0.0222, 0.045, 0.1688], ["Ca", 0.0217, 0.186, 0.0476], ["Ca", 0.0051, 0.8861, 0.2614], ["O", 0.2445, 0.3418, 0.317], ["O", 0.9527, 0.9058, 0.8677], ["Nb", 0.1011, 0.3053, 0.7619], ["N", 0.0667, 0.7001, 0.3275], ["Ca", 0.558, 0.4405, 0.5097], ["O", 0.3557, 0.572, 0.9516], ["Ca", 0.0931, 0.8638, 0.7271], ["Ca", 0.5676, 0.2265, 0.7101], ["Ca", 0.748, 0.6602, 0.6499], ["Ca", 0.8823, 0.115, 0.2691], ["N", 0.6977, 0.3151, 0.5804], ["O", 0.6518, 0.7075, 0.2601], ["O", 0.0415, 0.196, 0.8541], ["O", 0.4652, 0.7643, 0.7591], ["Ca", 0.35, 0.3545, 0.6961], ["Nb", 0.8437, 0.3589, 0.5789], ["O", 0.3245, 0.5496, 0.6776], ["Ca", 0.5518, 0.908, 0.6765], ["Ca", 0.3296, 0.0465, 0.6369], ["Nb", 0.7076, 0.7056, 0.9193]]}, "structure_after_r2scan": {"lattice_angstrom": [[12.062, 0.097, 0.129], [0.097, 12.029, 0.183], [0.129, 0.183, 12.186]], "sites_fractional": [["Ca", 0.1531, 0.0742, 0.3078], ["O", 0.8404, 0.4972, 0.6443], ["Ca", 0.3532, 0.0041, 0.1175], ["Nb", 0.6107, 0.1932, 0.4621], ["Ca", 0.7646, 0.3644, 0.2969], ["Ca", 0.189, 0.539, 0.8636], ["Ca", 0.9377, 0.57, 0.4018], ["O", 0.6393, 0.8817, 0.4445], ["O", 0.2154, 0.1645, 0.0533], ["N", 0.3686, 0.356, 0.0898], ["O", 0.2259, 0.3371, 0.8444], ["Ca", 0.2221, 0.5282, 0.3313], ["Ca", 0.7678, 0.9944, 0.5366], ["O", 0.4002, 0.9028, 0.5506], ["O", 0.159, 0.7236, 0.8407], ["O", 0.8447, 0.1207, 0.0004], ["O", 0.4012, 0.1742, 0.7667], ["Ca", 0.8999, 0.9499, 0.047], ["O", 0.3041, 0.6684, 0.4134], ["Ca", 0.2692, 0.1073, 0.8799], ["O", 0.5003, 0.1315, 0.3703], ["O", 0.4632, 0.5708, 0.1788], ["Ca", 0.6597, 0.4171, 0.8884], ["Ca", 0.9966, 0.7228, 0.9364], ["O", 0.8831, 0.3832, 0.4323], ["O", 0.7308, 0.8474, 0.6631], ["O", 0.5885, 0.6962, 0.0168], ["O", 0.8175, 0.9156, 0.2305], ["O", 0.2428, 0.9647, 0.7754], ["O", 0.4823, 0.9272, 0.228], ["Ca", 0.3215, 0.8099, 0.8749], ["Ca", 0.4692, 0.5809, 0.7875], ["Nb", 0.8363, 0.9054, 0.7696], ["O", 0.4481, 0.0771, 0.979], ["O", 0.667, 0.5983, 0.8197], ["Ca", 0.1762, 0.7545, 0.1456], ["Ca", 0.3591, 0.7266, 0.5946], ["Nb", 0.3601, 0.5176, 0.0857], ["Ca", 0.1485, 0.5636, 0.6012], ["O", 0.7513, 0.0358, 0.7852], ["N", 0.6478, 0.3743, 0.0913], ["O", 0.8387, 0.5318, 0.2386], ["Ca", 0.52, 0.258, 0.2108], ["Ca", 0.9058, 0.5084, 0.8273], ["O", 0.2267, 0.5666, 0.1447], ["O", 0.0253, 0.539, 0.9539], ["Ca", 0.6411, 0.9958, 0.2756], ["Ca", 0.3834, 0.9696, 0.3837], ["Ca", 0.8535, 0.1863, 0.8291], ["Ca", 0.0537, 0.326, 0.3589], ["O", 0.9396, 0.2581, 0.662], ["Ca", 0.9395, 0.4511, 0.0896], ["N", 0.2048, 0.8921, 0.3144], ["O", 0.5925, 0.3431, 0.3636], ["Ca", 0.0607, 0.1156, 0.5638], ["Ca", 0.6514, 0.5573, 0.1478], ["Ca", 0.4536, 0.2586, 0.9303], ["O", 0.091, 0.3236, 0.1587], ["Ca", 0.6317, 0.0407, 0.9601], ["O", 0.095, 0.4777, 0.4541], ["O", 0.1822, 0.2396, 0.6473], ["O", 0.6558, 0.14, 0.1351], ["O", 0.3192, 0.1552, 0.2401], ["O", 0.0055, 0.1471, 0.3963], ["O", 0.8506, 0.7219, 0.8044], ["O", 0.0632, 0.4556, 0.7353], ["O", 0.9313, 0.9604, 0.6497], ["O", 0.7327, 0.8653, 0.9291], ["N", 0.7344, 0.1335, 0.3959], ["O", 0.6553, 0.2245, 0.9053], ["O", 0.5099, 0.391, 0.7917], ["O", 0.805, 0.6995, 0.4547], ["O", 0.8378, 0.3583, 0.9329], ["Nb", 0.1799, 0.7686, 0.4127], ["Ca", 0.8386, 0.719, 0.1913], ["O", 0.5852, 0.6417, 0.5224], ["Nb", 0.6613, 0.7332, 0.4177], ["Ca", 0.3405, 0.2338, 0.423], ["Ca", 0.475, 0.7663, 0.1546], ["O", 0.3231, 0.8261, 0.0608], ["O", 0.8039, 0.6337, 0.0229], ["Nb", 0.7421, 0.2525, 0.0554], ["Nb", 0.246, 0.275, 0.1581], ["O", 0.6016, 0.0845, 0.5857], ["O", 0.4571, 0.2924, 0.5507], ["O", 0.8604, 0.2757, 0.1627], ["O", 0.9939, 0.7897, 0.1066], ["O", 0.1549, 0.7635, 0.5732], ["O", 0.2363, 0.0915, 0.4763], ["O", 0.0214, 0.0408, 0.1697], ["Ca", 0.0225, 0.1865, 0.0489], ["Ca", 0.9997, 0.8806, 0.2659], ["O", 0.2416, 0.343, 0.3091], ["O", 0.9585, 0.9048, 0.8669], ["Nb", 0.104, 0.303, 0.762], ["N", 0.0702, 0.6987, 0.3351], ["Ca", 0.5547, 0.4414, 0.5145], ["O", 0.3632, 0.5733, 0.9423], ["Ca", 0.1029, 0.8625, 0.7282], ["Ca", 0.576, 0.2165, 0.716], ["Ca", 0.7499, 0.6629, 0.6546], ["Ca", 0.877, 0.1108, 0.2657], ["N", 0.6969, 0.3106, 0.5805], ["O", 0.6458, 0.7053, 0.269], ["O", 0.0446, 0.1943, 0.8578], ["O", 0.457, 0.7629, 0.7481], ["Ca", 0.3538, 0.3487, 0.695], ["Nb", 0.8419, 0.3571, 0.5803], ["O", 0.3188, 0.5431, 0.6744], ["Ca", 0.5486, 0.8963, 0.6486], ["Ca", 0.3296, 0.0563, 0.6352], ["Nb", 0.7115, 0.708, 0.9239]]}, "run_times": ["r²SCAN and HSE06 on the channel's crystal in our DFT code (8 atoms): 8 s on 16 vCPUs (Intel Xeon).", "melt, quench and vibrations of the glass with PET-MAD, 6 runs (112 atoms): 1,343 to 2,165 s each on 4 vCPUs (AMD EPYC, Intel Xeon).", "r²SCAN relaxation of the glass in our DFT code, 6 runs (112 atoms): 249 to 1,914 s each on 16 vCPUs (AMD EPYC, Intel Xeon).", "levels of the glass in our DFT code, once with HSE06 and twice with dielectric-dependent PBE0, 6 runs (112 atoms): 320 to 601 s each on 16 vCPUs (AMD EPYC, Intel Xeon).", "melt and quench of the insulator on the channel with PET-MAD, 10 runs (280 atoms): 1,275 to 2,240 s each on 16 vCPUs (AMD EPYC).", "r²SCAN relaxation of the stack in our DFT code, 10 runs (376 atoms): 302 to 714 s each on 16 vCPUs (AMD EPYC, Intel Xeon)."]}